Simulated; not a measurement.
{"material": "amorphous SiO₂/largely crystalline HfO₂ with an oxide layer of 75% Nb and 25% Lu", "family": "dipole layers between amorphous silica and largely crystalline hafnia", "design": {"dopant": "Lu", "codopant": "Nb", "share": 75}, "added_cations_1e14_per_cm2": {"Lu": 1.81, "Nb": 5.44}, "method": "Learned potentials made this structure. NEP89 quenched the two films, and PET-MAD relaxed them, and then, with every mass set to 25 u, melted the middle of the stack at 5000 K, held it at 3200 K for 4.5 ps, cooled it to 1400 K in 9 ps and then to 100 K, and relaxed it. r²SCAN at 500 eV (PAW, Γ point, dipole correction) then relaxed it for up to 12 steps, towards 0.12 eV/Å. Atoms tagged 0 stayed where the potentials put them, and those tagged 2 moved as one body. The undoped stacks' and crystalline oxides' values were calculated beforehand in the DFT code, with the same PAW files. A threshold shift is the vacuum step of a blank, which is the same stack with a layer of HfO₂, less this stack's.", "check_against_measurements": "This method missed its check: for six elements, differences between mean shifts were 0.32 V off, where 0.25 was allowed and predicting no change gives 0.44. That supports a large change's direction, and not its size. The other quantities are unchecked. No measured shift was compared for Lu. No measured shift was compared for Nb.", "limits": "There is no silicon channel, gate metal or fixed charge, and the layer was put at the interface by hand. The potentials have no explicit long-range electrostatics. PET-MAD's energies favour large dipoles more than r²SCAN's do, so it probably exaggerates differences between layers. The slab's free faces can set its gap. The melt's height is fixed by an assumed volume for each oxide, which the added thickness mostly repeats.", "note": "This is one small glass. Its step scatters from glass to glass by 0.6 to 1.2 V, depending on the layer, so only the mean of many is a prediction. A state's shares are as the DFT code divides it among the atoms, and another division would give other shares.", "zero_of_the_shifts": "The blank only adds HfO₂ to HfO₂, which should shift nothing, yet its vacuum step lies 0.26 ± 0.05 V from that of the stack with no layer, for an unknown cause. So the zero of these shifts is unsure by about that much, and those from the blank were mostly more negative than the measured ones. This layer's mean shift is negative from the blank and positive from the stack with no layer, so the calculation doesn't show which way it moves a threshold.", "threshold_shift_of_all_cells_V": {"mean": -0.07, "standard_error": 0.066, "cells": 128, "mean_from_the_stack_with_no_layer": 0.194}, "r2SCAN": {"vacuum_step_hafnia_less_silica_eV": -2.553, "slab_gap_eV": 2.575, "highest_filled_state_shares": {"O": 0.9, "Si": 0.03, "Hf": 0.01, "Lu": 0.07, "Nb": 0.0}, "lowest_empty_state_shares": {"O": 0.31, "Si": 0.0, "Hf": 0.05, "Lu": 0.0, "Nb": 0.64}, "threshold_shift_V": 1.188, "largest_force_left_eV_per_angstrom": 0.081, "dopants": {"Lu": {"effective_coordination_number": 4.63, "oxygen_bond_angstrom": 2.158, "share_of_its_oxygens_on_Si": 0.56, "share_of_its_oxygens_on_Hf": 0.44}, "Nb": {"effective_coordination_number": 4.76, "oxygen_bond_angstrom": 1.927, "share_of_its_oxygens_on_Si": 0.11, "share_of_its_oxygens_on_Hf": 0.82}}, "Si_O_Si_bridges": 43, "oxygens_on_one_Si": 10, "O_O_bonds": 0}, "structure_from_the_learned_potentials": {"cell_angstrom": [10.5, 10.5, 30.0], "elements": "O O O O O Si Si O Si Si Si Si O O O O O O Si O O O Si O Si Si O Si Si O O O O O O Si O O O O Si O O O O Si Si Si O O O Si Si Si O O O O O O O Si O O O Si O O Si Si O O Hf O O O Hf Hf O O O O Hf O O Hf O O Hf O Hf O O O Hf O O O O O Hf Hf O O O O O O O Hf O O O O O O O Hf Hf Hf Hf O O O O O Hf O O Hf Hf O O Hf Hf O O Hf Hf O Hf Hf O O O O O O Lu O O Nb O Nb O O O O O Nb O O Lu O O Nb O O Nb Nb", "tags": "00011101110100101100001110110011101000110001010010101100001001111000111112211211212111211122221112222112222221121112112221112222221211211211122111111111111111111111111111", "positions_angstrom": [[0.65, 7.372, 8.792], [7.923, 1.244, 9.021], [8.606, 9.774, 6.008], [1.071, 1.164, 11.566], [3.151, 10.241, 10.961], [7.954, 6.819, 10.132], [7.054, 9.508, 6.451], [6.675, 7.164, 11.071], [7.912, 2.832, 9.384], [5.811, 7.808, 12.281], [3.577, 5.791, 7.383], [4.072, 5.284, 12.573], [9.646, 9.429, 8.316], [1.666, 3.479, 5.456], [8.952, 8.07, 10.309], [0.365, 2.667, 7.554], [10.275, 4.522, 12.429], [2.82, 5.34, 11.525], [6.63, 6.561, 7.186], [2.725, 1.775, 7.078], [2.504, 6.864, 6.784], [7.392, 6.573, 8.631], [0.791, 1.126, 13.165], [1.449, 1.461, 18.89], [5.03, 3.064, 10.943], [6.426, 0.661, 8.758], [5.507, 0.236, 9.955], [9.974, 4.39, 10.86], [10.016, 9.482, 6.748], [9.395, 3.806, 5.684], [9.107, 3.075, 10.43], [8.914, 5.563, 10.462], [5.316, 9.364, 12.112], [0.58, 0.2, 6.565], [10.08, 2.159, 13.457], [1.262, 1.297, 7.568], [8.175, 3.65, 7.996], [7.003, 2.709, 5.757], [6.387, 3.04, 10.012], [3.604, 3.293, 10.127], [0.353, 3.848, 6.408], [1.536, 0.612, 8.996], [5.041, 6.431, 7.475], [2.106, 1.405, 14.02], [3.737, 4.37, 6.637], [8.261, 5.986, 17.362], [5.783, 1.675, 6.066], [3.136, 2.977, 6.072], [5.245, 4.348, 11.89], [4.432, 2.27, 5.339], [0.662, 3.983, 14.905], [7.929, 3.869, 6.41], [2.537, 4.58, 10.134], [1.639, 0.094, 10.517], [6.676, 9.743, 8.024], [6.801, 7.912, 6.281], [5.627, 1.62, 7.701], [6.175, 0.134, 5.625], [4.566, 6.841, 12.612], [0.434, 5.36, 7.024], [0.163, 8.031, 6.331], [10.264, 8.534, 9.513], [0.734, 9.261, 10.562], [1.282, 4.094, 18.746], [8.084, 1.108, 15.178], [0.928, 6.899, 7.237], [2.892, 5.455, 8.815], [7.207, 5.324, 6.299], [4.674, 0.123, 11.302], [9.961, 3.74, 13.827], [0.92, 4.317, 10.086], [4.8, 7.276, 15.451], [1.009, 4.943, 16.583], [1.404, 0.222, 22.648], [10.149, 8.327, 24.658], [6.48, 4.133, 20.84], [1.836, 10.228, 17.077], [3.152, 1.638, 23.131], [1.099, 9.199, 18.847], [5.817, 9.781, 15.746], [6.653, 0.268, 24.603], [10.0, 3.205, 17.28], [10.15, 6.887, 23.134], [10.225, 9.278, 20.943], [3.138, 1.271, 21.055], [8.326, 5.077, 20.634], [4.9, 8.001, 22.844], [9.927, 6.663, 21.044], [1.501, 0.184, 20.544], [3.359, 8.868, 17.493], [4.901, 9.475, 24.233], [8.412, 5.473, 22.648], [3.151, 0.269, 24.604], [8.398, 7.999, 22.846], [3.016, 2.932, 18.571], [7.195, 7.287, 17.119], [8.499, 4.044, 14.374], [6.647, 8.327, 24.661], [4.9, 2.753, 22.841], [6.652, 5.518, 24.603], [4.901, 4.224, 24.232], [1.417, 5.128, 20.548], [3.252, 9.358, 20.327], [10.154, 5.518, 24.608], [3.151, 5.52, 24.606], [3.152, 8.329, 24.659], [8.412, 0.221, 22.648], [1.403, 5.472, 22.649], [10.153, 0.267, 24.606], [6.658, 8.002, 19.277], [6.689, 6.641, 20.942], [8.401, 2.75, 22.846], [3.112, 6.573, 20.97], [8.562, 8.919, 19.056], [10.236, 1.328, 21.036], [1.4, 8.0, 22.848], [6.696, 9.365, 20.819], [2.97, 7.712, 19.085], [3.149, 6.889, 23.133], [6.648, 6.888, 23.134], [1.401, 9.474, 24.234], [4.999, 4.017, 18.79], [8.424, 6.36, 19.015], [4.886, 6.921, 19.123], [4.906, 0.226, 22.648], [10.153, 3.077, 24.655], [8.401, 9.473, 24.233], [6.649, 3.079, 24.657], [1.404, 2.75, 22.844], [1.403, 4.223, 24.233], [8.49, 0.04, 20.514], [3.153, 3.078, 24.658], [9.796, 6.076, 16.887], [4.832, 5.363, 20.491], [6.65, 1.64, 23.132], [10.159, 4.078, 20.632], [8.237, 3.451, 19.324], [8.404, 4.224, 24.233], [4.926, 0.032, 20.459], [6.704, 1.426, 20.77], [5.255, 0.728, 17.036], [10.152, 1.637, 23.132], [4.902, 5.474, 22.647], [1.133, 6.734, 19.316], [8.438, 8.773, 15.376], [6.758, 7.815, 13.608], [5.302, 2.166, 15.594], [6.825, 1.911, 17.684], [7.318, 3.047, 15.73], [3.247, 1.141, 16.942], [7.406, 4.697, 17.065], [6.533, 8.153, 15.436], [5.658, 9.683, 18.606], [2.935, 7.464, 15.879], [0.006, 10.231, 13.589], [2.744, 3.713, 16.778], [1.744, 6.306, 15.158], [4.702, 1.544, 19.035], [3.742, 4.593, 13.959], [6.384, 2.798, 19.297], [10.491, 0.209, 16.526], [1.966, 9.042, 15.475], [3.344, 2.816, 14.926], [4.835, 1.676, 11.852], [2.626, 6.406, 17.451], [9.359, 10.357, 15.101], [3.146, 4.07, 20.423], [9.067, 1.048, 18.886], [10.071, 2.648, 18.975], [10.131, 7.97, 19.621]]}, "structure_after_r2SCAN": {"cell_angstrom": [10.5, 10.5, 30.0], "elements": "O O O O O Si Si O Si Si Si Si O O O O O O Si O O O Si O Si Si O Si Si O O O O O O Si O O O O Si O O O O Si Si Si O O O Si Si Si O O O O O O O Si O O O Si O O Si Si O O Hf O O O Hf Hf O O O O Hf O O Hf O O Hf O Hf O O O Hf O O O O O Hf Hf O O O O O O O Hf O O O O O O O Hf Hf Hf Hf O O O O O Hf O O Hf Hf O O Hf Hf O O Hf Hf O Hf Hf O O O O O O Lu O O Nb O Nb O O O O O Nb O O Lu O O Nb O O Nb Nb", "tags": "00011101110100101100001110110011101000110001010010101100001001111000111112211211212111211122221112222112222221121112112221112222221211211211122111111111111111111111111111", "positions_angstrom": [[0.65, 7.372, 8.792], [7.923, 1.244, 9.021], [8.606, 9.774, 6.008], [0.934, 1.249, 11.553], [3.099, 10.392, 11.041], [7.953, 6.839, 10.138], [7.054, 9.508, 6.451], [6.715, 7.253, 11.118], [7.907, 2.84, 9.38], [5.823, 7.92, 12.294], [3.577, 5.791, 7.383], [4.061, 5.408, 12.543], [9.646, 9.429, 8.316], [1.666, 3.479, 5.456], [8.979, 8.063, 10.304], [0.365, 2.667, 7.554], [10.318, 4.448, 12.435], [2.811, 5.428, 11.501], [6.63, 6.561, 7.186], [2.725, 1.775, 7.078], [2.504, 6.864, 6.784], [7.392, 6.573, 8.631], [0.756, 1.222, 13.168], [1.221, 1.87, 18.955], [5.038, 3.133, 10.952], [6.426, 0.661, 8.758], [5.454, 0.267, 9.929], [9.962, 4.395, 10.865], [10.016, 9.482, 6.748], [9.395, 3.806, 5.684], [9.104, 3.078, 10.432], [8.877, 5.567, 10.533], [5.299, 9.462, 12.114], [0.58, 0.2, 6.565], [10.039, 2.225, 13.706], [1.262, 1.297, 7.568], [8.175, 3.65, 7.996], [7.003, 2.709, 5.757], [6.394, 3.099, 10.021], [3.593, 3.334, 10.168], [0.353, 3.848, 6.408], [1.536, 0.612, 8.996], [5.041, 6.431, 7.475], [2.09, 1.603, 13.944], [3.737, 4.37, 6.637], [8.123, 6.468, 17.374], [5.783, 1.675, 6.066], [3.136, 2.977, 6.072], [5.223, 4.428, 11.901], [4.432, 2.27, 5.339], [0.688, 4.189, 14.968], [7.929, 3.869, 6.41], [2.524, 4.614, 10.14], [1.586, 0.165, 10.54], [6.676, 9.743, 8.024], [6.801, 7.912, 6.281], [5.627, 1.62, 7.701], [6.175, 0.134, 5.625], [4.577, 6.948, 12.573], [0.434, 5.36, 7.024], [0.163, 8.031, 6.331], [10.282, 8.546, 9.511], [0.732, 9.296, 10.574], [1.071, 4.489, 18.84], [7.87, 1.589, 15.198], [0.928, 6.899, 7.237], [2.892, 5.455, 8.815], [7.207, 5.324, 6.299], [4.653, 0.217, 11.3], [9.967, 3.874, 13.912], [0.911, 4.347, 10.098], [4.628, 7.755, 15.503], [0.878, 5.35, 16.618], [1.174, 0.612, 22.711], [9.918, 8.717, 24.721], [6.268, 4.532, 20.918], [1.625, 10.603, 17.106], [2.922, 2.028, 23.195], [0.845, 9.603, 18.871], [5.65, 10.229, 15.756], [6.423, 0.659, 24.666], [9.809, 3.647, 17.327], [9.92, 7.277, 23.198], [10.016, 9.679, 21.009], [2.903, 1.68, 21.11], [8.098, 5.513, 20.676], [4.67, 8.392, 22.908], [9.683, 7.079, 21.108], [1.267, 0.594, 20.59], [3.148, 9.238, 17.545], [4.671, 9.865, 24.296], [8.182, 5.863, 22.712], [2.921, 0.659, 24.668], [8.168, 8.389, 22.91], [2.809, 3.321, 18.666], [7.076, 7.79, 17.139], [8.535, 4.301, 14.431], [6.417, 8.718, 24.724], [4.67, 3.143, 22.904], [6.422, 5.908, 24.667], [4.671, 4.614, 24.295], [1.202, 5.528, 20.616], [3.014, 9.777, 20.356], [9.924, 5.908, 24.671], [2.921, 5.91, 24.669], [2.922, 8.719, 24.722], [8.182, 0.612, 22.712], [1.173, 5.862, 22.712], [9.923, 0.657, 24.669], [6.427, 8.442, 19.325], [6.48, 7.045, 20.992], [8.171, 3.14, 22.909], [2.903, 6.969, 21.04], [8.329, 9.354, 19.159], [10.012, 1.728, 21.106], [1.17, 8.39, 22.911], [6.439, 9.765, 20.892], [2.756, 8.105, 19.137], [2.919, 7.279, 23.197], [6.418, 7.279, 23.198], [1.171, 9.864, 24.297], [4.81, 4.442, 18.86], [8.235, 6.791, 19.042], [4.674, 7.332, 19.186], [4.676, 0.616, 22.711], [9.923, 3.467, 24.719], [8.171, 9.863, 24.297], [6.419, 3.469, 24.72], [1.174, 3.14, 22.907], [1.173, 4.613, 24.296], [8.268, 0.455, 20.572], [2.923, 3.468, 24.721], [9.678, 6.534, 16.95], [4.631, 5.769, 20.55], [6.42, 2.03, 23.196], [9.923, 4.49, 20.678], [7.999, 3.942, 19.318], [8.174, 4.614, 24.296], [4.692, 0.442, 20.503], [6.493, 1.833, 20.832], [5.061, 1.165, 17.026], [9.922, 2.027, 23.195], [4.672, 5.864, 22.71], [0.924, 7.152, 19.432], [8.239, 9.34, 15.349], [6.681, 7.993, 13.691], [5.062, 2.587, 15.632], [6.602, 2.399, 17.699], [7.093, 3.509, 15.718], [3.036, 1.511, 16.995], [7.257, 5.216, 16.98], [6.41, 8.601, 15.444], [5.433, 10.105, 18.664], [2.776, 7.864, 15.926], [-0.057, 10.374, 13.629], [2.573, 4.118, 16.894], [1.634, 6.629, 15.192], [4.498, 1.965, 19.095], [3.7, 4.827, 13.97], [6.178, 3.206, 19.36], [10.327, 0.677, 16.492], [1.791, 9.414, 15.515], [3.044, 3.163, 14.99], [4.887, 1.748, 11.855], [2.382, 6.804, 17.515], [9.215, 10.897, 15.033], [2.943, 4.48, 20.494], [8.816, 1.5, 18.971], [9.845, 3.103, 19.015], [9.907, 8.378, 19.679]]}, "run_times": ["melt and quench of 2 cells with the learned potential PET-MAD, 64 runs (170 atoms): 2,197 to 5,024 s each on 4 vCPUs (AMD EPYC, Intel Xeon).", "r²SCAN relaxation, 128 runs (170 atoms): 110 to 1,292 s each on 16 vCPUs (AMD EPYC, Intel Xeon).", "HSE06 single point, 4 runs (170 atoms): 473 to 808 s each on 16 vCPUs (AMD EPYC, Intel Xeon)."]}